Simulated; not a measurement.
{"formula": "EuUO3", "space_group": "Pnma", "property": "effective masses", "method": {"name": "r²SCAN+U without spin–orbit coupling or phonons, as the bare bands' conductivity masses, averaged over each edge's carriers at 300 K", "program": "The DFT code and BoltzTraP2 26.3.1"}, "notes": ["A carrier's mass is the harmonic mean over directions.", "The distance to the next band is the least at one k-point, among the states within 0.1 eV of the edge.", "A density-of-states mass is that of one band with both spins which would hold as many carriers.", "The moments are held in their order, which a real crystal may have lost at 300 K. Another order, even of nearly the same energy, can halve or double a heavy mass.", "Values are capped at 50 mₑ. A heavier mass is only rough, and the interpolation's noise can make it far too light.", "These masses can depend strongly on the U, and with the same U two codes differed by a quarter in one of our tests. Real carriers in such a crystal may hop as small polarons, which are left out.", "In reality an actinide's 5f bands are much changed by spin–orbit coupling and by correlation, which are left out, so the figures for any edge that is made of them are only a rough guide.", "The remaining notes are on the crystal's structure and ground state.", "r²SCAN can make the volume of a compound of divalent Eu 5% too small.", "The ground state's moments on uranium are the spins alone, without the orbital moments that spin–orbit coupling brings. The real moments on uranium, and their order, may be quite different, or they may vanish.", "r²SCAN puts europium's filled 4f states too high, so the real gap may be much wider than r²SCAN's.", "The ground state's two gaps alone don't show whether spin–orbit coupling has inverted the bands.", "With spin–orbit coupling a gap in r²SCAN+U is usually too narrow, unless the bands are inverted, so it needn't be nearer the real one than the gap without.", "r²SCAN+U can choose the wrong magnetic order, or give one to a crystal that really has none."], "caution": "Some of these results are doubtful; see the notes after them.", "structure": {"cell": {"a": 6.151, "b": 8.576, "c": 6.013}, "sites": [["Eu", "4c", 0.0494, 0.25, 0.4853], ["U", "4a", 0, 0, 0], ["O", "4c", 0.4473, 0.25, 0.6246], ["O", "8d", 0.1975, 0.5643, 0.6973]], "relaxed_in": "r²SCAN+U (U = 1 eV on uranium)", "starting_structure": "a calculated one from the Materials Project"}, "values": {"electron_mass_mₑ": 1.9, "electron_masses_by_direction_mₑ": {"along b": 1.4, "along a": 2.1, "along c": 2.6}, "electron_density_of_states_mass_mₑ": 1.2, "effective_density_of_conduction_states_at_300_K_per_cm3": 3.4e+19, "conduction_bottom_at": "Γ", "distance_to_the_next_conduction_band_of_its_spin_eV": 0.04, "distance_to_the_conduction_bottom_of_the_other_spin_eV": 1.06, "hole_mass_mₑ": "over 50", "hole_masses_by_direction_mₑ": {"along b": "over 50", "along a": "over 50", "along c": "over 50"}, "hole_density_of_states_mass_mₑ": 49, "effective_density_of_valence_states_at_300_K_per_cm3": 8.5e+21, "valence_top_at": "Γ", "distance_to_the_next_valence_band_of_its_spin_eV": 0.0, "distance_to_the_valence_top_of_the_other_spin_eV": "over 3"}, "ground_state": {"method": "r²SCAN+U", "program": "dft", "energy_above_hull_meV_per_atom": 29, "magnetic_order": "ferromagnetic"}, "notes_on_the_results": {"notes": ["Spin–orbit coupling, which is left out, takes much of r²SCAN+U's gap, so the real masses may be far from these, and even several times lighter.", "Holes, whose edge lies at Γ: 160 mₑ along b, 190 along a and 260 along c, with a harmonic mean of 200. Their density-of-states mass, that of one band with both spins which would hold as many carriers as all their valleys do, is 48.5 mₑ. At the edge's own wavevector, the next band of its spin lies 0.01 eV lower. Among the states within 0.1 eV of the edge, that vertical distance falls to zero. The other spin's edge lies about 3.68 eV lower.", "The gap of these bands, 0.42 eV, is well under HSE06's, 2.09, so their edges may be other states than the real ones, or have other shapes.", "r²SCAN+U puts europium's filled 4f states too high, so the holes here may be theirs where a real crystal's aren't."], "on_the_method": {"known_error": "We have no test on magnets or on bands as narrow as its holes', whose masses depend strongly on the functional and the U, and whose real carriers often hop as small polarons."}}, "run_times": {"this_property": ["r²SCAN+U single point with band energies, 6 runs (20 atoms, 144 k-points, spin-polarised): from 2.0 min (bands at 92 k-points) to 20 min (bands at 320 k-points) on 16 vCPUs (Intel Xeon), summing to 44 min.", "BoltzTraP2, band interpolation and Boltzmann transport (20 atoms, 32 bands, 272 irreducible k-points): 10 s on 4 vCPUs (Intel Xeon).", "Together these used 12 vCPU-hours."]}}